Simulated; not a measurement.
{"formula": "V3AuN", "space_group": "Pm-3m", "property": "Mössbauer parameters", "of": {"nucleus": "197Au"}, "method": {"name": "r²SCAN", "program": "dft", "known_error": "Those of linear gold(I) were 11 to 38% too small, and those of square-planar gold(III) up to 1.9 mm/s off, most of all where the measured one is near zero. These runs use the DFT code's usual PAW data, as the ground state did."}, "notes": ["The hyperfine field rests on the calculated magnetic order, leaves out its orbital and dipolar parts, which can be as large, and isn't given as a value. It has hardly been tested at this nucleus, and may be several times off.", "Spin–orbit coupling is left out, which can move the gradients at and beside Au. In our tests it moved some heavy elements' by next to nothing, and Bi's in Bi₂Se₃ by over half.", "The gradients are those of the magnetic state, whose order, uneven filling of the orbitals or slight distortion can give a site a gradient or an asymmetry that the structure's symmetry forbids.", "The line was fitted to shifts from −1.47 to +2.45 mm/s, so one outside that range may be further off.", "The remaining notes are on the crystal's structure and ground state.", "r²SCAN can give a metal moments that are too large, or that the real one lacks, and can choose the wrong order."], "caution": "The crystal's structure or ground state is in some doubt; see the notes after the results.", "values": {"sites": {"Au": {"isomer_shift_mm_per_s": null, "quadrupole_splitting_mm_per_s": -0.13, "Vzz_1e21_V_per_m2": -1.24, "asymmetry": 0, "Vzz_axis": "along ⟨111⟩", "contact_hyperfine_field_T": null}}}, "structure": {"cell": {"a": 3.994}, "sites": [["V", "3c", 0, 0.5, 0.5], ["Au", "1a", 0, 0, 0], ["N", "1b", 0.5, 0.5, 0.5]], "relaxed_in": "r²SCAN", "starting_structure": "a calculated one from the Alexandria database"}, "ground_state": {"method": "r²SCAN", "program": "dft", "energy_above_hull_meV_per_atom": 0, "magnetic_order": "antiferromagnetic"}, "notes_on_the_results": {"notes": ["The parameters are for atoms at rest. Velocities are for the γ ray of 77.3 keV. The splitting has the sign of eQVzz, for the ground level's tabulated quadrupole moment Q of +547 mb (Stone, IAEA, INDC(NDS)-0833, 2021).", "At Au the isomer shift comes out as +4.76 mm/s.", "At Au the calculation gives a contact hyperfine field of size 1.5 T.", "By Löwdin's projections in the DFT code, Au's d orbitals hold 9.53 electrons, and dxy + dx²−y² − (dxz + dyz)/2 − dz² is 0.00, with z along the axis of Vzz. These counts move charge from anions to cations, so they compare only between sites with like neighbours, and to about 0.03 electron. A positive imbalance makes Vzz more positive, but uneven p orbitals, which aren't counted, often outweigh it.", "The isomer shift is against a source in Pt, from the density at the nucleus by a straight line that is fitted to the measured shifts of 12 sites. It misses those by nearly a fifth of their range, so the shift isn't given as a value.", "The structure's symmetry would allow no gradient at Au, but the magnetic order, or a distortion too slight to be shown, breaks that symmetry.", "The remaining notes are on the crystal's structure and ground state.", "In its magnetic order, a distortion strains the crystal by up to 1.4%, which is averaged out in the structure that is given."]}, "run_times": {"this_property": ["r²SCAN single point with electric field gradients (10 atoms, 15×15×15 k-mesh, spin-polarised): 26 s on 16 vCPUs (AMD EPYC).", "r²SCAN single point with electric field gradients on a coarser k-mesh as a check (10 atoms, 12×12×12 k-mesh, spin-polarised): 59 s on 4 vCPUs (Intel Xeon).", "r²SCAN single point (10 atoms, 9×9×9 k-mesh, spin-polarised): 29 s on 16 vCPUs (AMD EPYC).", "Together these used 19 vCPU-minutes."]}}